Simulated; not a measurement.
{"material": "amorphous Si₆₈B₃₂ oxide", "family": "silicate glasses and oxynitrides", "design": {"base": "Si", "second": "B", "second_percent": 32, "third": null, "third_percent": 0, "fourth": null, "fourth_percent": 0, "nitrogen": 0}, "nominal_atomic_percent": {"B": 11.27, "O": 64.79, "Si": 23.94}, "method": "One cell of this glass, which learned potentials quenched from the melt and DFT then relaxed. One cell's values scatter about the glass's. Springs kept the hot anions from pairing. So fast a quench leaves more disorder than a real glass has, and the composition may really crystallise or unmix. VASP then calculated the cells in r²SCAN+rVV10 at one k-point, without spin. A learned potential proposes how the ions follow a strain or a field, and directions in which it slides are pinned. That can leave one cell's modulus a fifth too high. The moduli are Voigt's averages, an upper bound. Neighbours are counted within 1.32 times the cation's usual distance to its three nearest anions, and their means are over the cations. The mean bond length averages each kind of bond's median. The formation energy is from the elements' crystals and molecules, with no correction. The electrons' responses are plain r²SCAN's. The spectrum is of independent electrons on a finer mesh, with the empty bands raised by HSE06's shift. Tauc's line is fitted where α is 30,000 to 200,000 per cm, and no gap is given where it ends well below the cells' lowest transitions. The index is at 633 nm, from ε∞ in a finite field, with that spectrum's dispersion.", "check_against_measurements": {"summary": "Against measurements on dense films and bulk glasses of oxides and oxynitrides, this method's mean error, and its root-mean-square error in a change, were: density 1% low and 5% (45 cases); Young's modulus 18% low and 21% (29 cases); index 1% high and 3% (34 cases); dielectric constant κ 3% low and 37% (76 cases); Tauc gap 13% low and 23% (31 cases, and 1 with no value). Over amorphous materials of all sorts, they were 1% high and 2% for 50 bond lengths, and 1% high and 13% for 53 coordination numbers. No formation energy or thermal conductivity was compared.", "properties": {"density": {"bar": "met", "least_change_taken_as_resolved": "12%"}, "Young's modulus": {"bar": "missed, with an error in a change of 21% (23% among films), against a bar of 11% and 64% for predicting no change", "least_change_taken_as_resolved": "26%"}, "refractive index": {"bar": "missed, with an error in a change of 4.1% among films, against a bar of 3.5% and 19% for predicting no change", "least_change_taken_as_resolved": "7%"}, "dielectric constant κ": {"bar": "missed, with an error in a change of 37% (45% among films), against a bar of 15% and 90% for predicting no change", "least_change_taken_as_resolved": "57%"}, "Tauc gap": {"bar": "missed, with an error in a change of 23%, against a bar of 9% and 39% for predicting no change", "least_change_taken_as_resolved": "26%"}, "mean bond length": {"bar": "missed, with an error in a change of 2.7% among films, against a bar of 2% and 22% for predicting no change", "least_change_taken_as_resolved": "4%"}, "mean coordination number": {"bar": "missed, with an error in a change of 13% (15% among films), against a bar of 10% and 69% for predicting no change", "least_change_taken_as_resolved": "17%"}}}, "atoms_in_the_cell": {"B": 12, "O": 66, "Si": 24}, "density_g_per_cm3": 2.186, "youngs_modulus_gpa": 54.883, "mean_coordination": 3.667, "mean_bond_length_angstrom": 1.55, "formation_energy_ev_per_atom": -2.852, "static_dielectric_constant": 3.69, "refractive_index": 1.474, "tauc_gap_ev": 8.464, "bulk_modulus_gpa": 39.213, "shear_modulus_gpa": 21.663, "electronic_dielectric_constant": 2.151, "hse06_gap_between_levels_at_gamma_ev": 7.379, "failures": [], "structure_from_the_learned_potential": {"cubic_cell_side_angstrom": 11.204, "positions_angstrom": {"B": [[6.461, 4.098, 5.677], [9.796, 4.197, 7.327], [10.886, 10.919, 9.902], [0.947, 1.739, 9.767], [3.969, 4.081, 1.721], [10.634, 10.551, 3.122], [6.033, 5.285, 8.826], [9.342, 4.427, 2.475], [9.321, 9.154, 10.406], [6.886, 3.174, 7.751], [8.938, 2.679, 9.04], [0.598, 5.148, 3.168]], "O": [[4.305, 1.5, 4.659], [5.379, 3.908, 4.907], [9.275, 2.4, 10.339], [9.894, 3.132, 8.167], [4.774, 0.873, 10.281], [8.887, 8.993, 9.131], [10.804, 7.48, 1.154], [8.029, 10.87, 7.524], [9.93, 9.71, 2.324], [6.972, 5.348, 5.754], [8.306, 7.43, 6.382], [10.01, 9.326, 6.725], [6.641, 6.334, 8.186], [3.783, 8.375, 7.089], [0.981, 1.801, 8.415], [2.045, 0.766, 3.645], [1.727, 8.374, 5.543], [5.53, 5.45, 10.08], [6.11, 6.658, 3.231], [5.417, 0.311, 1.543], [1.365, 2.769, 10.543], [8.663, 8.598, 0.239], [5.882, 9.403, 8.187], [10.392, 11.08, 8.638], [6.247, 10.398, 5.702], [7.648, 2.503, 8.657], [7.141, 3.688, 0.021], [10.732, 0.662, 2.799], [8.375, 9.343, 4.651], [8.132, 4.926, 2.913], [2.995, 4.004, 0.785], [5.655, 0.75, 7.757], [10.469, 4.877, 3.075], [3.512, 2.068, 8.242], [3.029, 1.385, 0.942], [10.45, 9.901, 10.697], [0.1, 10.104, 4.24], [7.13, 6.18, 0.839], [4.085, 8.292, 9.916], [6.159, 2.384, 2.956], [1.04, 2.637, 2.044], [10.606, 4.372, 6.254], [2.247, 0.903, 6.273], [3.566, 10.552, 8.567], [0.566, 0.593, 10.419], [3.5, 10.104, 0.448], [0.267, 2.48, 4.593], [4.49, 7.966, 1.587], [2.172, 7.743, 0.504], [10.496, 7.7, 4.769], [4.048, 7.799, 4.376], [7.045, 3.057, 6.401], [5.937, 4.058, 8.22], [1.222, 4.889, 4.364], [7.806, 1.401, 1.132], [5.14, 4.686, 1.428], [8.54, 7.504, 2.578], [8.855, 5.145, 7.64], [1.864, 3.457, 6.518], [1.316, 8.214, 2.98], [1.297, 5.77, 2.166], [3.517, 10.221, 5.068], [3.768, 3.459, 2.929], [9.395, 3.496, 1.486], [5.978, 9.234, 3.366], [7.357, 0.148, 3.4]], "Si": [[3.023, 0.537, 4.908], [7.46, 6.317, 2.422], [2.067, 2.676, 0.792], [4.182, 0.36, 0.504], [4.357, 0.777, 8.724], [6.462, 10.633, 7.284], [1.125, 7.297, 1.656], [6.211, 4.987, 0.26], [2.149, 2.095, 7.357], [3.319, 8.682, 5.546], [9.29, 8.419, 5.592], [9.334, 10.056, 7.981], [0.684, 3.798, 5.445], [9.505, 8.342, 1.603], [0.625, 8.57, 4.396], [0.728, 1.641, 3.285], [4.302, 9.083, 8.48], [8.385, 2.75, 0.456], [6.983, 10.069, 4.297], [7.712, 6.082, 6.982], [5.091, 7.913, 3.122], [6.687, 1.039, 2.238], [3.605, 8.499, 0.299], [4.896, 2.784, 3.877]]}}, "structure_relaxed_by_dft": {"cubic_cell_side_angstrom": 11.221, "positions_angstrom": {"B": [[6.462, 4.081, 5.691], [9.844, 4.238, 7.356], [10.886, 10.928, 9.92], [0.949, 1.725, 9.777], [3.973, 4.081, 1.714], [10.638, 10.574, 3.123], [6.079, 5.277, 8.849], [9.362, 4.44, 2.5], [9.32, 9.158, 10.417], [6.946, 3.132, 7.759], [9.01, 2.684, 9.068], [0.61, 5.16, 3.175]], "O": [[4.318, 1.487, 4.634], [5.363, 3.908, 4.934], [9.312, 2.396, 10.378], [9.972, 3.209, 8.243], [4.787, 0.876, 10.298], [8.874, 9.016, 9.141], [10.813, 7.502, 1.169], [8.026, 10.874, 7.501], [9.926, 9.735, 2.328], [6.989, 5.328, 5.773], [8.299, 7.446, 6.375], [10.02, 9.334, 6.747], [6.653, 6.337, 8.189], [3.78, 8.41, 7.093], [1.0, 1.771, 8.422], [2.037, 0.774, 3.639], [1.719, 8.391, 5.55], [5.563, 5.451, 10.1], [6.109, 6.654, 3.236], [5.41, 0.358, 1.56], [1.347, 2.766, 10.553], [8.665, 8.609, 0.243], [5.878, 9.429, 8.199], [10.356, 11.118, 8.669], [6.219, 10.403, 5.702], [7.748, 2.451, 8.625], [7.179, 3.689, 0.011], [10.736, 0.674, 2.807], [8.376, 9.371, 4.668], [8.157, 4.949, 2.947], [2.986, 4.013, 0.785], [5.665, 0.761, 7.765], [10.501, 4.889, 3.074], [3.521, 2.081, 8.258], [3.016, 1.391, 0.918], [10.462, 9.893, 10.704], [0.086, 10.124, 4.244], [7.152, 6.17, 0.854], [4.077, 8.322, 9.929], [6.19, 2.414, 2.973], [1.036, 2.652, 2.044], [10.632, 4.379, 6.259], [2.276, 0.909, 6.272], [3.572, 10.585, 8.577], [0.567, 0.575, 10.431], [3.527, 10.125, 0.465], [0.266, 2.491, 4.595], [4.495, 7.97, 1.587], [2.17, 7.779, 0.515], [10.498, 7.722, 4.776], [4.049, 7.807, 4.381], [7.038, 3.026, 6.401], [6.037, 4.031, 8.278], [1.236, 4.892, 4.37], [7.82, 1.4, 1.144], [5.151, 4.672, 1.412], [8.542, 7.524, 2.589], [8.884, 5.173, 7.637], [1.865, 3.454, 6.529], [1.305, 8.234, 2.989], [1.305, 5.793, 2.171], [3.503, 10.23, 5.043], [3.779, 3.46, 2.926], [9.398, 3.496, 1.518], [5.991, 9.23, 3.364], [7.344, 0.15, 3.415]], "Si": [[3.028, 0.537, 4.894], [7.471, 6.325, 2.439], [2.055, 2.686, 0.784], [4.186, 0.375, 0.507], [4.369, 0.791, 8.739], [6.455, 10.652, 7.28], [1.121, 7.32, 1.663], [6.235, 4.979, 0.263], [2.162, 2.091, 7.364], [3.313, 8.697, 5.545], [9.292, 8.44, 5.602], [9.327, 10.078, 7.989], [0.691, 3.805, 5.454], [9.509, 8.362, 1.611], [0.613, 8.59, 4.404], [0.72, 1.652, 3.283], [4.297, 9.108, 8.49], [8.413, 2.745, 0.47], [6.976, 10.081, 4.304], [7.726, 6.092, 6.985], [5.092, 7.913, 3.124], [6.696, 1.058, 2.253], [3.611, 8.519, 0.301], [4.906, 2.792, 3.881]]}}, "run_times": ["melt and quench on the learned potential PET-MAD-S 1.6, 6 runs (97 to 102 atoms): 2,838 to 7,536 s each on 4 vCPUs (AMD EPYC, Intel Xeon).", "r²SCAN+rVV10 relaxation in VASP, 6 runs (97 to 102 atoms): 224 to 1,117 s each on 16 vCPUs (AMD EPYC, Intel Xeon).", "r²SCAN response to a field in VASP, 4 runs (97 to 102 atoms): 716 to 1,279 s each on 16 vCPUs (AMD EPYC, Intel Xeon).", "r²SCAN+rVV10 force constants in VASP, 4 runs (97 to 102 atoms): 377 to 779 s each on 16 vCPUs (AMD EPYC, Intel Xeon).", "r²SCAN+rVV10 elastic constants in VASP, 6 runs (97 to 102 atoms): 709 to 1,104 s each on 16 vCPUs (AMD EPYC, Intel Xeon).", "HSE06 levels in VASP, 4 runs (97 to 102 atoms): 144 to 156 s each on 16 vCPUs (AMD EPYC, Intel Xeon).", "r²SCAN optical spectrum in VASP, 4 runs (97 to 102 atoms): 311 to 654 s each on 16 vCPUs (AMD EPYC, Intel Xeon).", "r²SCAN response to a field in VASP (again, by damped steps, as the Born charges had missed their sum rule) (102 atoms): 1,024 s on 16 vCPUs (Intel Xeon)."]}